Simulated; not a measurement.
{"formula": "TaVSe3", "space_group": "C2/m", "property": "altermagnetism and spin splitting", "method": {"name": "r²SCAN+rVV10", "program": "dft", "known_error": "Its classing of a given order agreed with a second analysis for all 137 antiferromagnets in our tests, so it is as sure as the calculated order and structure."}, "notes": ["The values leave out spin–orbit coupling.", "The remaining notes are on the crystal's structure and ground state.", "r²SCAN+rVV10 can choose the wrong magnetic order, or give one to a crystal that really has none."], "caution": "The crystal's structure or ground state is in some doubt; see the notes after the results.", "values": {"is_altermagnet": false, "largest_spin_moment_within_a_sphere_μB": 1.37}, "structure": {"cell": {"a": 13.388, "b": 3.334, "c": 11.797, "beta": 124.88}, "sites": [["Ta", "4i", 0.1508, 0, 0.3947], ["V", "4i", 0.4491, 0, 0.8673], ["Se", "4i", 0.124, 0, 0.0247], ["Se", "4i", 0.23, 0, 0.6547], ["Se", "4i", 0.4759, 0, 0.2876]], "relaxed_in": "r²SCAN+rVV10", "starting_structure": "a calculated one from the Open Quantum Materials Database"}, "ground_state": {"method": "r²SCAN+rVV10", "program": "dft", "energy_above_hull_meV_per_atom": 196, "magnetic_order": "antiferromagnetic"}, "notes_on_the_results": {"notes": ["In the calculated order, spins are parallel out to 2.60 Å, and opposed in all of the V–V pairs at 3.33 Å and in all at 4.23 Å. The real crystal's pattern can be another.", "It isn't an altermagnet, since a translation takes one spin's atoms to the other's, which makes the two spins' bands the same at every k-point. None of the orders that were searched is one.", "The remaining notes are on the crystal's structure and ground state.", "Another structure of this formula, one from OQMD in space group C2/m too but with its atoms arranged differently, lies 46 meV per atom below the crystal.", "In its magnetic order, a distortion strains the crystal by up to 0.2% and shifts atoms by up to 0.03 Å, which is averaged out in the structure that is given.", "The ground state's band edges weren't searched for again with spin–orbit coupling, so its gap with that may be too wide.", "Calculated moments can open a gap as narrow as this crystal's in one that is really a metal, as r²SCAN's do in TaSe₂, though a real gap may also be wider."]}}